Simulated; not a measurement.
{"formula": "Nb3Ru2Au", "space_group": "P4/mmm", "property": "Bader charges", "method": {"name": "r²SCAN, with Bader's analysis of the density", "program": "our DFT code", "known_error": "In our tests on over 100 crystals, our DFT code's and VASP's mean charges of an element differed by 0.01 e in the median, and by about 0.3 e at most, in perchlorates, where our DFT code's match a calculation with all the electrons."}, "notes": ["Sites are numbered by element in the order of the structure's list, and are given only where an element's atoms differ by 0.05 e or more.", "A Bader charge is not an oxidation state: in a salt it's usually smaller, and in an alloy it also counts how the atoms share the space.", "Our own script averages the atoms' charges, and gives any maximum of the density on a bond between two like atoms of a non-metal or metalloid to those atoms.", "Electrons between the atoms, as in an electride, count as an atom's unless the density has a maximum there.", "The values leave out spin–orbit coupling."], "structure": {"cell": {"a": 3.009, "c": 10.927}, "sites": [["Nb", "1a", 0, 0, 0], ["Nb", "2g", 0, 0, 0.3135], ["Ru", "2h", 0.5, 0.5, 0.1443], ["Au", "1d", 0.5, 0.5, 0.5]], "relaxed_in": "r²SCAN", "starting_structure": "a calculated one from the Alexandria database"}, "values": {"mean_charges_e": {"Nb": 1.1, "Ru": -1.13, "Au": -1.03}, "charges_of_unlike_sites_e": {"Nb1": 1.23, "Nb2": 1.03}, "mean_basin_volumes_Å3": {"Nb": 13.9, "Ru": 18.0, "Au": 21.3}}, "ground_state": {"method": "r²SCAN", "program": "our DFT code", "energy_above_hull_meV_per_atom": 63, "magnetic_order": "none"}, "run_times": {"this_property": ["Our DFT code, r²SCAN single point with Bader charges (6 atoms, 864 k-points): 18 s on 4 vCPUs (AMD EPYC)."]}}